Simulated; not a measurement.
{"material": "amorphous BaO on monolayer WS₂", "family": "amorphous insulators on monolayer channels", "design": {"channel": "WS2", "host": "Ba", "guest": null, "share": 0.4, "nitrogen": 0}, "what": "one periodic stack of amorphous BaO and monolayer WS₂, with two interfaces", "formula": "Ba49W12H8O53S24", "method": "A stack is periodic, with one perfect trigonal prismatic sheet of 12 formula units between the two faces of a film of the insulator. The film was melted and quenched alone by the learned potential PET-MAD, with every mass set to 25 u, and four hydrogens on each face, which extra anions balance (two H₂O in an oxide). Restraints kept it within 21 Å, the anions apart, and each hydrogen on an anion near its face. That potential, with D3's dispersion, laid the sheet on the film and set the stack's height. Then r²SCAN+rVV10 relaxed its atoms for up to about eight steps at Γ, and r²SCAN at one other k-point lined up the sheet and the film's middle by the potentials at their atoms. The insulator's edges are medians over 6 cells of the glass alone, which PET-MAD quenched and r²SCAN relaxed. They are from PBE0 with 1/ε∞ of exact exchange, in one snapshot of PET-MAD's zero-point and 300 K vibrations. The sheet is cut from the 2H crystal, as r²SCAN+rVV10 relaxes that. Its edges are the free sheet's in HSE06, each moved as spin–orbit coupling moves r²SCAN's. The code is our DFT code, but for the crystal, the spin–orbit shifts and the glass's ε∞, which are VASP's.", "check_against_measurements": {"summary": "This method failed its check, against 20 barriers for holes by photoemission on MoS₂ and WS₂ of one or more layers. A change of insulator was 1.31 eV off (root mean square), where 0.5 was allowed and predicting no change gives 1.28. The values were 1.0 eV off, and the worst, one each of TiO₂ and ZnO, 2.5 eV. Three changes of channel on silica were 0.95 eV off, against 0.57. Six conduction edges by internal photoemission were from 0.4 eV too low to 1.4 eV too high. These figures are from before hydrogen was tethered to the anions in the melt. The channel's gap, which the barrier for electrons subtracts, is unchecked, as are the density, the permittivity and the bonds.", "properties": {}}, "caveats": ["The barriers rest on the dipoles of the film's faces, which the potential and the assumed amount of hydrogen set, and the standard errors leave that out. The potential feels no long-range field, and nothing keeps a film unpolarised. So a stack's barriers are for the film's middle, between faces whose own can differ by 2 eV. An insulator that is grown on a sheet may meet it quite differently, and its screening of the sheet's gap isn't included.", "A stack has a gap if r²SCAN gives it over 0.3 eV at its one k-point. The others are averaged in, and the mean is unsound if they are the majority.", "By our own rule, a cell is partly crystallised if its cations' strongest Bragg peak is over half a perfect crystal's. Glassy ones have 0.15 to 0.4 of it, and some lie between.", "The hybrid's gaps of these glasses can miss those of real films by about 2 eV either way. Silica's is 9.9 eV against a measured 8.9 (Afanas'ev and Stesmans, 2000).", "The quick quench leaves defects in some films, such as molecules of water, or silicon with under four anions."], "this_stack": {"electron_barrier_ev": null, "hole_barrier_ev": null, "r2scan_gap_at_one_k_point_ev": 0.016}, "mean_of_all_stacks": {"electron_barrier_ev": null, "hole_barrier_ev": null, "percent_with_a_gap": 14.286}, "partly_crystallised": false, "strongest_bragg_peak_of_the_cations": 0.473, "closest_pair_across_without_hydrogen": {"atoms": "S–O", "angstrom": 3.25}, "hydrogens_on_no_anion": 0, "quench_ps": 15.3, "structure_from_learned_potential": {"lattice_angstrom": [[10.97, 0.0, 0.0], [-5.485, 9.5, 0.0], [0.0, 0.0, 29.231]], "sites_fractional": [["W", 0.1797, 0.6979, 0.0592], ["S", 0.845, 0.3648, 0.0052], ["S", 0.8444, 0.3624, 0.1125], ["W", 0.3446, 0.0298, 0.0586], ["S", 0.0129, 0.6986, 0.0071], ["S", 0.0117, 0.6968, 0.1128], ["W", 0.1771, 0.1954, 0.0581], ["S", 0.8462, 0.8631, 0.0055], ["S", 0.8446, 0.8643, 0.1128], ["W", 0.3458, 0.5305, 0.058], ["S", 0.0113, 0.1963, 0.0046], ["S", 0.0122, 0.1967, 0.1121], ["W", 0.5114, 0.8632, 0.0585], ["S", 0.1761, 0.5296, 0.0057], ["S", 0.1778, 0.5279, 0.1107], ["W", 0.5126, 0.364, 0.058], ["S", 0.1778, 0.0289, 0.0052], ["S", 0.1799, 0.0322, 0.1126], ["W", 0.6795, 0.6973, 0.059], ["S", 0.3449, 0.363, 0.0045], ["S", 0.3438, 0.3631, 0.1103], ["W", 0.8466, 0.0303, 0.0584], ["S", 0.514, 0.698, 0.0056], ["S", 0.511, 0.6963, 0.1122], ["W", 0.6786, 0.1984, 0.058], ["S", 0.3449, 0.8628, 0.0051], ["S", 0.3464, 0.8647, 0.1126], ["W", 0.8443, 0.5292, 0.0594], ["S", 0.511, 0.1962, 0.0045], ["S", 0.5119, 0.1978, 0.111], ["W", 0.0122, 0.8652, 0.0596], ["S", 0.6799, 0.5312, 0.0052], ["S", 0.6773, 0.5295, 0.1124], ["W", 0.0093, 0.3611, 0.0585], ["S", 0.6787, 0.0301, 0.0049], ["S", 0.6801, 0.0323, 0.1102], ["Ba", 0.2701, 0.5247, 0.4218], ["O", 0.7593, 0.9481, 0.5545], ["Ba", 0.9625, 0.6181, 0.732], ["O", 0.6267, 0.4034, 0.8847], ["O", 0.4614, 0.6074, 0.6445], ["Ba", 0.4142, 0.3632, 0.6354], ["O", 0.8451, 0.7291, 0.3362], ["O", 0.9123, 0.2619, 0.5908], ["Ba", 0.7268, 0.7366, 0.6782], ["O", 0.6696, 0.3378, 0.5018], ["O", 0.2577, 0.4701, 0.2132], ["O", 0.6332, 0.7249, 0.2285], ["Ba", 0.1587, 0.6456, 0.2124], ["Ba", 0.272, 0.8109, 0.4913], ["O", 0.3819, 0.3321, 0.4304], ["O", 0.8366, 0.0225, 0.6733], ["Ba", 0.0039, 0.8828, 0.3974], ["O", 0.8967, 0.7845, 0.8779], ["Ba", 0.1705, 0.065, 0.7357], ["O", 0.4151, 0.279, 0.7653], ["Ba", 0.3399, 0.5927, 0.9052], ["Ba", 0.1383, 0.8069, 0.6078], ["O", 0.4241, 0.5575, 0.8316], ["O", 0.9192, 0.0239, 0.4514], ["Ba", 0.9033, 0.8308, 0.5209], ["Ba", 0.0384, 0.2507, 0.2635], ["Ba", 0.7532, 0.9087, 0.3196], ["Ba", 0.6009, 0.2623, 0.718], ["Ba", 0.4525, 0.1341, 0.5499], ["Ba", 0.1054, 0.8474, 0.8253], ["Ba", 0.8071, 0.9957, 0.7616], ["Ba", 0.9202, 0.5702, 0.9021], ["Ba", 0.5181, 0.7417, 0.5689], ["O", 0.2251, 0.8626, 0.7336], ["O", 0.7891, 0.6749, 0.4506], ["Ba", 0.3939, 0.8603, 0.3552], ["Ba", 0.2566, 0.9894, 0.262], ["Ba", 0.1383, 0.4742, 0.5672], ["O", 0.5277, 0.0076, 0.478], ["O", 0.6862, 0.9818, 0.8399], ["O", 0.0461, 0.63, 0.5392], ["Ba", 0.6382, 0.8595, 0.4434], ["Ba", 0.9109, 0.0236, 0.8838], ["Ba", 0.5582, 0.1877, 0.4231], ["O", 0.6641, 0.0392, 0.3759], ["Ba", 0.646, 0.5368, 0.3766], ["O", 0.5792, 0.2309, 0.6264], ["O", 0.353, 0.3318, 0.5529], ["O", 0.5509, 0.7896, 0.7418], ["Ba", 0.8134, 0.4768, 0.6065], ["Ba", 0.06, 0.429, 0.8176], ["Ba", 0.4031, 0.5824, 0.2904], ["Ba", 0.8102, 0.6367, 0.2557], ["O", 0.8118, 0.2471, 0.7543], ["Ba", 0.4498, 0.3619, 0.2161], ["O", 0.9059, 0.4362, 0.2487], ["Ba", 0.3309, 0.7349, 0.6886], ["O", 0.4015, 0.8759, 0.5909], ["O", 0.0659, 0.7433, 0.2653], ["O", 0.3904, 0.0842, 0.3399], ["O", 0.0132, 0.0806, 0.3435], ["O", 0.5126, 0.6907, 0.3689], ["O", 0.8889, 0.7953, 0.7553], ["O", 0.1845, 0.6599, 0.8671], ["Ba", 0.2861, 0.2435, 0.3452], ["Ba", 0.1752, 0.1971, 0.4882], ["O", 0.3795, 0.7983, 0.2668], ["Ba", 0.5806, 0.9396, 0.2133], ["Ba", 0.5399, 0.4842, 0.4949], ["O", 0.5692, 0.4398, 0.292], ["Ba", 0.4362, 0.8182, 0.8112], ["Ba", 0.6801, 0.2172, 0.8363], ["O", 0.4189, 0.6551, 0.4893], ["O", 0.7667, 0.0925, 0.2642], ["Ba", 0.6568, 0.2287, 0.3046], ["O", 0.1678, 0.7166, 0.4088], ["O", 0.1842, 0.5162, 0.7428], ["O", 0.7965, 0.3859, 0.3788], ["Ba", 0.0086, 0.3281, 0.6876], ["Ba", 0.3349, 0.2679, 0.8483], ["Ba", 0.7115, 0.6362, 0.822], ["Ba", 0.9093, 0.5149, 0.4648], ["O", 0.7238, 0.5002, 0.6866], ["Ba", 0.9299, 0.2155, 0.393], ["Ba", 0.4041, 0.5029, 0.7451], ["O", 0.1764, 0.9789, 0.5228], ["O", 0.1603, 0.3312, 0.8952], ["O", 0.3885, 0.0404, 0.8522], ["Ba", 0.6645, 0.0558, 0.6274], ["O", 0.5078, 0.146, 0.2199], ["O", 0.1595, 0.4365, 0.3327], ["O", 0.1771, 0.2279, 0.67], ["O", 0.0483, 0.3614, 0.4743], ["O", 0.8854, 0.5304, 0.817], ["O", 0.2448, 0.2107, 0.2576], ["Ba", 0.9934, 0.0623, 0.6114], ["O", 0.0686, 0.5683, 0.6432], ["O", 0.8898, 0.7692, 0.6078], ["Ba", 0.8059, 0.1632, 0.5119], ["O", 0.088, 0.0841, 0.8184], ["O", 0.8874, 0.2963, 0.896], ["Ba", 0.0206, 0.5759, 0.3366], ["H", 0.6366, 0.7182, 0.1956], ["H", 0.2449, 0.4494, 0.181], ["H", 0.5293, 0.1633, 0.1878], ["H", 0.8527, 0.3566, 0.2288], ["H", 0.0729, 0.322, 0.9067], ["H", 0.8449, 0.2599, 0.9253], ["H", 0.5948, 0.3947, 0.9158], ["H", 0.3844, 0.0067, 0.8829]]}, "structure_after_r2scan": {"lattice_angstrom": [[10.97, 0.0, 0.0], [-5.485, 9.5, 0.0], [0.0, 0.0, 29.231]], "sites_fractional": [["W", 0.2191, 0.757, 0.0559], ["S", 0.8842, 0.4208, 0.0037], ["S", 0.8855, 0.4217, 0.1102], ["W", 0.3849, 0.0853, 0.0561], ["S", 0.0517, 0.7554, 0.0028], ["S", 0.0525, 0.7547, 0.1104], ["W", 0.2157, 0.2523, 0.0557], ["S", 0.8864, 0.9217, 0.0026], ["S", 0.8852, 0.9206, 0.1103], ["W", 0.3858, 0.5874, 0.0551], ["S", 0.0509, 0.2521, 0.002], ["S", 0.0522, 0.2528, 0.1104], ["W", 0.5496, 0.9227, 0.056], ["S", 0.2151, 0.5863, 0.0028], ["S", 0.2195, 0.5877, 0.1082], ["W", 0.5549, 0.4222, 0.0559], ["S", 0.2183, 0.0867, 0.0022], ["S", 0.2194, 0.0881, 0.11], ["W", 0.7225, 0.7516, 0.0561], ["S", 0.3856, 0.4191, 0.002], ["S", 0.3855, 0.4212, 0.1083], ["W", 0.8869, 0.0886, 0.0566], ["S", 0.5556, 0.7569, 0.0028], ["S", 0.5532, 0.7537, 0.1085], ["W", 0.7174, 0.2534, 0.0567], ["S", 0.3846, 0.9207, 0.0016], ["S", 0.3838, 0.9205, 0.1103], ["W", 0.8835, 0.5896, 0.0567], ["S", 0.5519, 0.2533, 0.0025], ["S", 0.5508, 0.2541, 0.1098], ["W", 0.0518, 0.921, 0.0565], ["S", 0.7196, 0.5868, 0.0014], ["S", 0.7177, 0.5862, 0.111], ["W", 0.0503, 0.4158, 0.0563], ["S", 0.7192, 0.0879, 0.0029], ["S", 0.7185, 0.0871, 0.11], ["Ba", 0.2372, 0.4848, 0.4205], ["O", 0.7497, 0.9287, 0.5648], ["Ba", 0.9752, 0.6198, 0.7318], ["O", 0.6461, 0.4141, 0.8847], ["O", 0.4729, 0.6108, 0.6422], ["Ba", 0.4207, 0.3626, 0.631], ["O", 0.8044, 0.6873, 0.3376], ["O", 0.9035, 0.2505, 0.5935], ["Ba", 0.7381, 0.7427, 0.6764], ["O", 0.6346, 0.3044, 0.5021], ["O", 0.2134, 0.4199, 0.2125], ["O", 0.5995, 0.6908, 0.2299], ["Ba", 0.1066, 0.5896, 0.2138], ["Ba", 0.2386, 0.7799, 0.4854], ["O", 0.3539, 0.3066, 0.4297], ["O", 0.8682, 0.0342, 0.678], ["Ba", 0.9621, 0.8416, 0.3991], ["O", 0.9085, 0.7906, 0.8804], ["Ba", 0.1798, 0.0672, 0.735], ["O", 0.4244, 0.2795, 0.7654], ["Ba", 0.3734, 0.6092, 0.9019], ["Ba", 0.1332, 0.7859, 0.6025], ["O", 0.4386, 0.5564, 0.8296], ["O", 0.8827, 0.9891, 0.4567], ["Ba", 0.8799, 0.8076, 0.5241], ["Ba", 0.9985, 0.2048, 0.2686], ["Ba", 0.7127, 0.8675, 0.3199], ["Ba", 0.6094, 0.265, 0.7184], ["Ba", 0.4404, 0.1016, 0.5539], ["Ba", 0.1183, 0.8565, 0.8256], ["Ba", 0.8172, 0.9972, 0.7637], ["Ba", 0.9432, 0.5777, 0.901], ["Ba", 0.4985, 0.739, 0.5666], ["O", 0.2427, 0.8592, 0.7433], ["O", 0.746, 0.6417, 0.4545], ["Ba", 0.3568, 0.8189, 0.3543], ["Ba", 0.2225, 0.9406, 0.2625], ["Ba", 0.1314, 0.4449, 0.5587], ["O", 0.5078, 0.9711, 0.4855], ["O", 0.6951, 0.9833, 0.8408], ["O", 0.024, 0.6063, 0.5373], ["Ba", 0.6046, 0.8196, 0.4432], ["Ba", 0.9264, 0.0361, 0.8834], ["Ba", 0.526, 0.1472, 0.427], ["O", 0.6245, 0.9999, 0.377], ["Ba", 0.6046, 0.4956, 0.3793], ["O", 0.5835, 0.2255, 0.6281], ["O", 0.2939, 0.3064, 0.5547], ["O", 0.5634, 0.7977, 0.737], ["Ba", 0.8181, 0.456, 0.6082], ["Ba", 0.0787, 0.4287, 0.8177], ["Ba", 0.3654, 0.5444, 0.2901], ["Ba", 0.763, 0.5884, 0.2589], ["O", 0.8239, 0.2501, 0.7568], ["Ba", 0.3987, 0.311, 0.2166], ["O", 0.8577, 0.3875, 0.2499], ["Ba", 0.3367, 0.7328, 0.6854], ["O", 0.4065, 0.8796, 0.6009], ["O", 0.0229, 0.6981, 0.2639], ["O", 0.3538, 0.0432, 0.3414], ["O", 0.971, 0.0428, 0.3463], ["O", 0.4769, 0.6563, 0.3677], ["O", 0.9081, 0.8035, 0.758], ["O", 0.2075, 0.6677, 0.8667], ["Ba", 0.2522, 0.2014, 0.3456], ["Ba", 0.1481, 0.1583, 0.486], ["O", 0.3406, 0.7617, 0.2634], ["Ba", 0.5439, 0.9024, 0.2111], ["Ba", 0.5032, 0.4507, 0.4982], ["O", 0.5131, 0.3939, 0.2936], ["Ba", 0.4308, 0.8213, 0.8041], ["Ba", 0.6921, 0.2209, 0.8368], ["O", 0.3795, 0.6195, 0.4891], ["O", 0.7236, 0.0532, 0.2636], ["Ba", 0.6161, 0.1867, 0.3078], ["O", 0.1271, 0.6863, 0.4063], ["O", 0.1993, 0.5211, 0.7436], ["O", 0.7551, 0.3469, 0.3812], ["Ba", 0.0229, 0.3291, 0.6886], ["Ba", 0.3505, 0.2737, 0.8476], ["Ba", 0.7237, 0.6394, 0.823], ["Ba", 0.8724, 0.4813, 0.4663], ["O", 0.7293, 0.5033, 0.6884], ["Ba", 0.8908, 0.1772, 0.3963], ["Ba", 0.4179, 0.5036, 0.7421], ["O", 0.1621, 0.9513, 0.5197], ["O", 0.1871, 0.3429, 0.9005], ["O", 0.4014, 0.0459, 0.8516], ["Ba", 0.6767, 0.0485, 0.6355], ["O", 0.4693, 0.1071, 0.2179], ["O", 0.1222, 0.4003, 0.3325], ["O", 0.2008, 0.2393, 0.6725], ["O", 0.0195, 0.3301, 0.475], ["O", 0.9051, 0.5377, 0.8184], ["O", 0.1994, 0.157, 0.2574], ["Ba", 0.0141, 0.071, 0.6109], ["O", 0.0671, 0.5626, 0.6469], ["O", 0.9133, 0.7884, 0.6121], ["Ba", 0.7848, 0.1313, 0.5161], ["O", 0.0949, 0.0994, 0.817], ["O", 0.9039, 0.2992, 0.8962], ["Ba", 0.9783, 0.5342, 0.3377], ["H", 0.6004, 0.6774, 0.1973], ["H", 0.1821, 0.3824, 0.1821], ["H", 0.5344, 0.1531, 0.193], ["H", 0.8067, 0.2968, 0.2349], ["H", 0.0976, 0.3347, 0.909], ["H", 0.8568, 0.2632, 0.9251], ["H", 0.6082, 0.4003, 0.9153], ["H", 0.3998, 0.006, 0.8812]]}, "definitions": "The barrier for holes is the channel's valence edge less the insulator's, and that for electrons is the insulator's conduction edge less the channel's. By our own rule, the glass's valence edge passes over one filled level for every 20 anions, which in oxides usually puts it 0.2 to 0.7 eV under the highest, and with nitrogen can put it further. Its conduction edge passes over up to as many empty levels that are spread over fewer than ten atoms.", "notes_on_the_results": {"why_null": "Most of this design's stacks have no gap, so charge can cross their interfaces and pin the line-up. The mean barriers are left null, as are those of each stack with no gap."}, "run_times": ["r²SCAN and HSE06 on the channel in our DFT code, 2 runs (3 to 12 atoms): 22 to 28 s each on 16 vCPUs (AMD EPYC, Intel Xeon).", "melt, quench and vibrations of the glass with PET-MAD, 6 runs (88 atoms): 935 to 1,506 s each on 4 vCPUs (AMD EPYC).", "r²SCAN relaxation of the glass in our DFT code, 6 runs (88 atoms): 201 to 2,735 s each on 16 vCPUs (AMD EPYC, Intel Xeon).", "levels of the glass in our DFT code, once with HSE06 and twice with dielectric-dependent PBE0, 6 runs (88 atoms): 299 to 526 s each on 16 vCPUs (AMD EPYC, Intel Xeon).", "melt and quench of the film with PET-MAD, 16 runs (110 atoms): 584 to 1,701 s each on 4 vCPUs (AMD EPYC, Intel Xeon).", "relaxation of the sheet on the film with PET-MAD and D3, 16 runs (146 atoms): 166 to 616 s each on 4 vCPUs (AMD EPYC).", "r²SCAN+rVV10 relaxation of the stack in our DFT code, 14 runs (146 atoms): 94 to 377 s each on 16 vCPUs (AMD EPYC, Intel Xeon).", "r²SCAN+rVV10 relaxation of the stack in our DFT code, with no result as it stopped with an error, 4 runs: 171 to 316 s each on 16 vCPUs (Intel Xeon)."]}